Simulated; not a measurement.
{"formula": "LaHfTiIr2", "space_group": "I-4m2", "property": "relaxed structure and formation energy", "method": {"name": "r²SCAN", "program": "dft", "known_error": "On alloys and other crystals with few anions or none in our tests, it missed measured formation enthalpies by 0.05 eV per atom and volumes by 1.5% on average. Its competing phases and elements may have used any of our builds. Put on one zero, their energies agreed within 0.13 meV per atom in nine of ten, but about one magnetic run in fifty ended in another state."}, "notes": ["A learned potential took the relaxation's first steps, and DFT finished it. No distortion of lower symmetry was looked for, except any that an order of spins or orbitals brings, so the crystal may be unstable against one.", "The values with spin–orbit coupling rest on a further run, with no atom moved. All the others leave it out.", "The hull is built from a list of measured and predicted phases of these elements, in the same method. Most of those were relaxed by a learned potential and then loosely by DFT, which in a few left the potential's cell as it was.", "In our tests the cohesive energies of 22 transition metals missed by 0.4 eV per atom on average, and a compound carries its elements' errors in proportion.", "The states at the Fermi level are averaged over about 0.1 eV.", "Our list of phases has no other structure of this formula, so none was compared."], "structure": {"cell": {"a": 4.402, "c": 10.976}, "sites": [["La", "2a", 0, 0, 0], ["Hf", "2c", 0, 0.5, 0.25], ["Ti", "2d", 0, 0.5, 0.75], ["Ir", "4e", 0, 0, 0.379]], "relaxed_in": "r²SCAN", "before_relaxation": {"source": "a calculated one from the Alexandria database", "space_group": "I-4m2", "cell": {"a": 4.407, "c": 11.044}, "sites": [["La", "2a", 0, 0, 0], ["Hf", "2c", 0, 0.5, 0.25], ["Ti", "2d", 0, 0.5, 0.75], ["Ir", "4e", 0, 0, 0.3792]]}}, "values": {"formation_energy_eV_per_atom": -0.87, "energy_above_hull_meV_per_atom": 20, "cohesive_energy_eV_per_atom": 6.71, "band_gap_eV": 0.0, "states_at_fermi_level_per_eV_per_atom": 0.92, "unenhanced_sommerfeld_coefficient_mJ_per_K2_per_mol_of_atoms": 2.16, "density_g_per_cm3": 11.7, "volume_Å3_per_atom": 21.27, "magnetic_order": "none", "formation_energy_with_spin_orbit_eV_per_atom": -0.873, "band_gap_with_spin_orbit_eV": 0.0, "states_at_fermi_level_with_spin_orbit_per_eV_per_atom": 1.02, "dimensions_of_bonding": 3, "is_polar": false, "nearest_neighbours_Å": {"Hf–Ir": 2.62, "Ti–Ir": 2.62, "La–Ir": 3.38}, "neighbours": {"La": "8 Ir at 3.38 Å, 4 Hf at 3.52 Å and 4 Ti at 3.52 Å", "Hf": "4 Ir at 2.62 Å, 4 Ti at 3.11 Å and 4 La at 3.52 Å [distorted cuboctahedron]", "Ti": "4 Ir at 2.62 Å, 4 Hf at 3.11 Å and 4 La at 3.52 Å [distorted cuboctahedron]", "Ir": "2 Hf at 2.62 Å, 2 Ti at 2.62 Å, 1 Ir at 2.66 Å and 4 La at 3.38 Å"}, "lowest_mixture_of_other_formulas": [{"formula": "LaHf2Ir2", "space_group": "I4/mmm", "share_of_atoms": 0.5, "formation_energy_eV_per_atom": -0.903, "structure_is_from": "OQMD"}, {"formula": "LaTi2Ir2", "space_group": "I4/mmm", "share_of_atoms": 0.5, "formation_energy_eV_per_atom": -0.876, "structure_is_from": "OQMD"}], "energy_above_that_mixture_meV_per_atom": 20}, "notes_on_the_results": {"notes": ["The formation energy is relative to double hcp La, hcp Hf, ω-Ti (lower in r²SCAN than its usual form) and fcc Ir.", "No lower state came from starting with parallel or opposed spins."]}, "run_times": {"relaxation_and_ground_state": ["The learned potential PET-MAD, first guess at the structure, which DFT may not use (5 atoms): 12 s on 4 vCPUs (Intel Xeon).", "r²SCAN single point, 8 runs: from 8 s (5 atoms, 288 k-points, light settings) to 33 s (10 atoms, 144 k-points, spin-polarised, light settings) on 4 vCPUs (AMD EPYC), summing to 2.3 min.", "r²SCAN single point (10 atoms, 144 k-points, spin-polarised, light settings): 19 s on 16 vCPUs (AMD EPYC).", "r²SCAN relaxation, 2 runs (5 atoms): 19 s (400 k-points, 6 steps) and 30 s (864 k-points, 5 steps) on 4 vCPUs (AMD EPYC).", "r²SCAN single point with band energies (5 atoms, 400 k-points, bands at 184 k-points): 24 s on 4 vCPUs (AMD EPYC).", "r²SCAN single point with density of states (5 atoms, 243 k-points, 1,944-point k-mesh for the density of states): 20 s on 4 vCPUs (AMD EPYC).", "r²SCAN+SOC single point with density of states (5 atoms, 243 k-points, 1,944-point k-mesh for the density of states): 21 s on 16 vCPUs (AMD EPYC).", "Together these used 27 vCPU-minutes."]}}